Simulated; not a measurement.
{"formula": "C17H16O2", "space_group": "P-1", "property": "Bader charges", "method": {"name": "r²SCAN+rVV10, with Bader's analysis of the density", "program": "our DFT code", "known_error": "In our tests on over 100 crystals, our DFT code's and VASP's mean charges of an element differed by 0.01 e in the median, and by about 0.3 e at most, in perchlorates, where our DFT code's match a calculation with all the electrons."}, "notes": ["Sites are numbered by element in the order of the structure's list, and are given only where an element's atoms differ by 0.05 e or more.", "A Bader charge is not an oxidation state: in a salt it's usually smaller, and in an alloy it also counts how the atoms share the space.", "Our own script averages the atoms' charges, and gives any maximum of the density on a bond between two like atoms of a non-metal or metalloid to those atoms.", "The remaining notes are on the crystal's structure and ground state.", "In a crystal of molecules, the gap in r²SCAN+rVV10 was typically 35 to 45% narrower than by G₀W₀ in our tests."], "values": {"mean_charges_e": {"C": 0.06, "H": 0.09, "O": -1.24}, "charges_of_unlike_sites_e": {"C1": -0.05, "C2": -0.07, "C3": -0.04, "C4": -0.04, "C5": 0.0, "C6": -0.03, "C7": -0.06, "C8": -0.06, "C9": -0.03, "C10": -0.05, "C11": -0.04, "C12": 1.65, "C13": -0.05, "C14": -0.04, "C15": 0.05, "C16": -0.01, "C17": -0.04, "H1": 0.04, "H2": 0.1, "H3": 0.05, "H4": 0.03, "H5": 0.04, "H6": 0.04, "H7": 0.07, "H8": 0.06, "H9": 0.04, "H10": 0.05, "H11": 0.66, "H12": 0.04, "H13": 0.06, "H14": 0.03, "H15": 0.03, "H16": 0.06}, "mean_basin_volumes_Å3": {"C": 10.3, "H": 6.1, "O": 17.5}}, "structure": {"cell": {"a": 5.805, "b": 9.401, "c": 12.456, "alpha": 112.28, "beta": 92.03, "gamma": 98.44}, "sites": [["C", "2i", 0.0088, -0.0067, 0.2195], ["C", "2i", 0.0108, 0.2857, 0.1672], ["C", "2i", 0.0292, 0.8729, 0.2563], ["C", "2i", 0.1518, 0.1622, 0.1117], ["C", "2i", 0.179, 0.0399, 0.1574], ["C", "2i", 0.2203, 0.7966, 0.2315], ["C", "2i", 0.2182, 0.5812, 0.4344], ["C", "2i", 0.2176, 0.7317, 0.5147], ["C", "2i", 0.2742, 0.3332, 0.1786], ["C", "2i", 0.3714, 0.9631, 0.1337], ["C", "2i", 0.3916, 0.8423, 0.17], ["C", "2i", 0.372, 0.411, 0.1027], ["C", "2i", 0.384, 0.1935, 0.5151], ["C", "2i", 0.3844, 0.3443, 0.5956], ["C", "2i", 0.4159, 0.3762, 0.2941], ["C", "2i", 0.417, 0.5409, 0.3785], ["C", "2i", 0.4172, 0.845, 0.5407], ["H", "2i", 0.0605, 0.7116, 0.753], ["H", "2i", 0.0935, 0.6765, 0.8872], ["H", "2i", 0.1067, 0.1627, 0.6969], ["H", "2i", 0.0624, 0.4932, 0.4156], ["H", "2i", 0.0609, 0.7603, 0.5573], ["H", "2i", 0.1438, 0.9505, 0.7629], ["H", "2i", 0.1525, 0.125, 0.0179], ["H", "2i", 0.2368, 0.7032, 0.2606], ["H", "2i", 0.228, 0.1052, 0.4949], ["H", "2i", 0.2295, 0.3743, 0.6393], ["H", "2i", 0.3103, 0.4438, 0.962], ["H", "2i", 0.3448, 0.2952, 0.3334], ["H", "2i", 0.4201, 0.9623, 0.6041], ["H", "2i", 0.4046, 0.6412, 0.7218], ["H", "2i", 0.5072, -0.0006, 0.0871], ["H", "2i", 0.5424, 0.7844, 0.1513], ["O", "2i", 0.2298, 0.3922, 0.0122], ["O", "2i", 0.4262, 0.5147, 0.8765]], "relaxed_in": "r²SCAN+rVV10", "starting_structure": "a measured one from the Crystallography Open Database"}, "ground_state": {"method": "r²SCAN+rVV10", "program": "our DFT code", "energy_above_hull_meV_per_atom": 162, "magnetic_order": "none"}, "notes_on_the_results": {"notes": ["The remaining notes are on the crystal's structure and ground state.", "Its volume ends 7% smaller than in the measured structure from which it began. The calculation leaves out thermal and zero-point expansion."]}, "run_times": {"this_property": ["Our DFT code, r²SCAN+rVV10 single point with Bader charges (70 atoms, 72 k-points): 45 s on 16 vCPUs (Intel Xeon)."]}}